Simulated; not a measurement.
{"formula": "MgHfPdIn", "space_group": "F-43m", "property": "optical response and colour of a metal", "method": {"name": "r²SCAN", "program": "dft", "known_error": "In our tests on 21 metals, its reflectance near 633 nm missed the measured one by 4 percentage points in the median, but by 19 to 28 in copper, TiN and AuAl₂, and in an earlier test by 38 in VN."}, "notes": ["The spectrum is that of independent particles, without local fields or spin–orbit coupling. The free electrons' damping isn't calculated, but taken as 0.1 eV. The transitions between bands are smeared by 0.1 eV, and their lifetimes, which would smooth peaks and dips, are left out.", "A reflectance is a flat surface's at normal incidence, and the colour is that of its mirror reflection in daylight. They and ε are means over polarisations. The film is free-standing and has that mean ε, and the sunlight is AM1.5G. The sphere is far smaller than the wavelength, and a value for a range is a mean over photon energy. The dip is the lowest clear local minimum from 390 to 750 nm, and its place is only rough.", "The lowest plasmon is taken as the first energy at which ε₁ rises through zero with an ε₂ under 2, or under 5 if that zero is sharp. The strongest peak of energy loss can lie far higher. Over 8 eV ε₁ often grazes zero, so the plasmon can be many eV wide, and another zero could have counted. Its energy hasn't been tested against measurement."], "values": {"unscreened_plasma_energy_of_free_electrons_eV": 5.04, "lowest_plasmon_eV": 12.69, "interband_onset_eV": null, "reflectance_percent": {"450 nm": 35, "550 nm": 39, "633 nm": 46, "650 nm": 48}, "permittivity_at_633_nm": {"ε1": -1.4, "ε2": 11}, "dip_in_reflectance": {"wavelength_nm": 420, "reflectance_percent": 33}, "interband_ε2": {"0.5 eV": 21, "0.75 eV": 33, "1 eV": 39, "1.25 eV": 23, "1.5 eV": 16, "2 eV": 10, "3 eV": 8.6, "5 eV": 8.4}, "plasmonic_quality_−ε1/ε2_at_633_nm": 0.14, "colour_CIELAB": {"L*": 70, "a*": 3, "b*": 7, "C*": 7}, "sunlight_absorbed_by_an_opaque_piece_percent": 45, "daylight_through_a_10_nm_film_percent": 41, "absorption_of_a_small_sphere_in_water_um2_per_um3": {"400 to 700 nm": 19, "700 to 1350 nm": 6.9}, "mean_interband_ε2_from_800_to_2500_nm": 28}, "structure": {"cell": {"a": 6.724}, "sites": [["Mg", "4a", 0, 0, 0], ["Hf", "4b", 0.5, 0.5, 0.5], ["Pd", "4c", 0.25, 0.25, 0.25], ["In", "4d", 0.75, 0.75, 0.75]], "relaxed_in": "r²SCAN", "starting_structure": "a calculated one from the Alexandria database"}, "ground_state": {"method": "r²SCAN", "program": "dft", "energy_above_hull_meV_per_atom": 102, "magnetic_order": "none"}, "notes_on_the_results": {"notes": ["The mean ε₁ first rises through zero at 2.10 eV, but with an ε₂ of 10 that is too damped to count as a plasmon. The lowest zero that is sharp, or has little loss, is the plasmon at 12.69 eV.", "Up to 8 eV, the mean ε₂ of the transitions between bands has local peaks of 39 at 0.9 eV and 16 at 3.5 eV. It is already over 1 at 0.3 eV, the lowest energy that is looked at, so no onset is given. A clear window, in which it stays under 1 just above the plasmon, is looked for only where the plasmon lies under 5 eV.", "Between 0.5 and 5 eV, a small sphere of it in water absorbs with its most prominent peak at 2.24 eV, where its cross-section for each volume is 20 μm² per μm³ and ε is 1.1 + 9.8i. By 5 eV that cross-section has risen further, to 63. The sphere's plasmon needs ε₁ near −3.5 and a small ε₂."]}, "run_times": {"this_property": ["r²SCAN single point with independent-particle optics (4 atoms, 9×9×9 k-mesh, 67 bands, k·p interpolation between the k-points): 46 s on 4 vCPUs (Intel Xeon)."]}}